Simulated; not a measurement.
{"fragment": "Al(CH2CHCH2)(CH3)2", "formula": "AlC5H11", "face": "Ni₂Al₃(10-11)", "about": "Part of a network of reactions for the thermal atomic layer deposition of Ni2Al3 on itself. The slab was cut from the crystal at rev-vdW-DF2's lattice (a = 4.023, c = 4.895 Å), and is 8.5 Å thick, with its lowest 56% of atoms held and Al outermost. In rev-vdW-DF2 it had the lowest surface energy of 27 endings of 9 low-index faces that aren't polar, each in its smallest cell, at chemical potentials midway between those of the film's equilibria with its two neighbouring solids. In rev-vdW-DF2's tests of this slab with Cl, CO and an adatom, a finer k-mesh than the energies' moved an energy of adsorption by up to 0.01 eV (0.9%), a wider cell (where the site was the same) by 0.01 eV (0.9%), and more held layers by 0.04 eV (2.9%), where the percentages are of those energies' mean size.", "method": "Plane-wave PAW DFT. rev-vdW-DF2 made the structures and vibrations, from starts that learned potentials proposed, and r²SCAN+rVV10, optB88-vdW and RPBE are single points on those structures. optB88-vdW is close kin to rev-vdW-DF2, so their agreement shows little, and RPBE has no dispersion, so it binds large fragments too weakly. A star marks what is adsorbed. Each fragment is alone in its cell on a clean face, where a film that grows is crowded and rough. Energies are electronic, with no zero-point energy unless they say so. The slab is Al60Ni30, with its lowest 50 atoms held, in a cell of 1.21 nm² by 27.5 Å, with a dipole correction. Its k-mesh is 2×2 shifted for structures and 3×3 for energies, which are extrapolated from a Gaussian smearing of 0.2 eV. Each energy had a search for lower electronic states. rev-vdW-DF2's also tested for a magnet, and the other methods have spin only where it found one. Free molecules and solids were relaxed in rev-vdW-DF2 too, in cells and meshes of their own, and each method has one cutoff for them and the slab. Atoms count as bonded within 1.22 times the sum of their covalent radii plus 0.1 Å, and hollows of different stacking aren't told apart. Wavenumbers are with the slab held still, so by the reduced mass the stretch of a bond to one of its atoms is too low, by up to about half where that atom is much the lighter.", "search": "The learned potential PET-MAD relaxed 112 starts, which were made by docking it at random sites. It then tried 96 changes to the lowest. Another learned potential relaxed 144 more starts. DFT relaxed 5 of the proposed structures.", "known_errors": ["Against 9 binding energies of H, O and small molecules on Ru, Rh and Ir, derived from measurements, the mean absolute error was 0.33 eV (29% of the mean size) in rev-vdW-DF2, 0.49 (43%) in r²SCAN+rVV10, 0.33 (29%) in optB88-vdW and 0.29 (25%) in RPBE. In rev-vdW-DF2, all of them were too strong. RPBE's error is mostly that of NH₃ and two alkanes, which it binds too weakly or not at all. In rev-vdW-DF2, 7 differences between them of over 0.2 eV (0.61 on average) were 25% off, and 100% had the right sign. So rev-vdW-DF2 missed our pass mark (0.2 eV and 25%, with differences under 50% off and 85% right in sign). Trends between faces are barely tested. No measured case had a halogen, a precursor or a large ligand, or was on Mo or a compound.", "In all 26 whole reactions that were checked against tabulated enthalpies (of metal halides, carbonyls and RuO₄), all four methods put the way from the gaseous precursor to the film too far uphill, by a mean 1.6 to 1.9 eV a molecule (47% to 57% of the mean size). Their spread doesn't show this error, and how it's shared among the steps is unknown.", "A random 75 early fragments were searched again, about three times as hard and from another seed. In rev-vdW-DF2 that found a state over 0.1 eV lower (3% of a mean formation energy) in 6 of them, by at most 0.8 eV. The larger ones among them had had about 50 to 65 starts on PET-MAD, where later ones have 112."], "first_starts_that_became_something_else_on_PET-MAD": {"Al(CH2CHCH2)(CH3)* + CH3*": 5}, "adsorption_energy_eV": {"reaction": "Al(CH2CHCH2)(CH3)2(g) → Al(CH2CHCH2)(CH3)2*", "rev-vdW-DF2": -2.23, "r²SCAN+rVV10": -2.38, "optB88-vdW": -2.28, "RPBE": -1.09, "range": "1.29 eV, 65% of their mean size (0.15 eV without RPBE)", "signs": "agree"}, "formation_energy_eV": {"reaction": "Al(solid) + 5 CH4(g) → Al(CH2CHCH2)(CH3)2* + 4.5 H2(g)", "rev-vdW-DF2": 2.37, "r²SCAN+rVV10": 2.66, "optB88-vdW": 2.11, "RPBE": 3.94, "range": "1.83 eV, 66% of their mean size (0.55 eV without RPBE)", "signs": "agree"}, "desorption": {"about": "Whole, by detailed balance with an ideal gas, assuming that every collision sticks with no barrier, on 15 sites a nm². It may react sooner. The adsorbate's atoms vibrate harmonically on a rigid slab, with imaginary modes and those under 50 cm⁻¹ raised to that, which understates the entropy of what is loosely bound.", "°C": [200, 300, 400], "rev-vdW-DF2_zero_point_change_on_adsorbing_eV": -0.03, "free_energy_of_adsorption_at_10_Pa_eV": {"rev-vdW-DF2": [-0.81, -0.51, -0.21], "r²SCAN+rVV10": [-0.96, -0.66, -0.36], "optB88-vdW": [-0.86, -0.56, -0.26], "RPBE": [0.33, 0.63, 0.92]}, "log10_rate_constant_per_s": {"rev-vdW-DF2": [-4.7, -0.6, 2.3], "r²SCAN+rVV10": [-6.3, -1.9, 1.2], "optB88-vdW": [-5.2, -1.0, 1.9], "RPBE": [7.4, 9.4, 10.8], "range": [13.7, 11.3, 9.6], "range_without_RPBE": [1.6, 1.3, 1.1]}}, "in_rev-vdW-DF2": {"bonded": "Al to 4 Al; C to 1 Al (×3)", "bonds_to_the_slab_Å": {"Al1–Al(s)": [2.64, 3.03, 3.04, 3.16], "C2–Al(s)": [2.04], "C5–Al(s)": [2.21], "C7–Al(s)": [2.04]}, "own_bonds_Å": {"Al1–C5": 2.25, "C2–C5": 1.55, "Al1–H6": 2.01, "C5–C7": 1.55, "Al1–C10": 1.99, "Al1–C14": 1.99}, "bader_charge_e": -1.84, "bader_charges_e": {"Al1": 1.85, "C2": -0.62, "C5": -0.84, "C7": -0.62, "C10": -0.71, "C14": -0.71}, "work_function_eV": {"clean": 3.87, "with_it": 3.94}, "largest_move_of_a_slab_atom_Å": 0.44, "wavenumbers_cm-1": "53 87 93 112 121 125 143 147 152 201 236 255 358 391 449 497 544 559 577 600 619 634 641 698 802 961 1010 1021 1071 1164 1166 1168 1171 1207 1360 1376 1385 1390 1393 1404 2734 2880 2884 2902 2903 2940 2940 2976 2978 2997 2997", "poses_and_their_eV_above_it_on_the_structures_mesh": [["Al to 4 Al; C to 1 Al (×3)", 0.0], ["Al to 4 Al; C to 1 Al (×3)", 0.06], ["Al to 2 Al; C to 1 Al (×3)", 0.1], ["Al to 3 Al; C to 1 Al (×4)", 0.19], ["Al to 3 Al; C to 1 Al (×4)", 0.34]], "structure_Å": "Al1 0.00 0.00 2.23; C2 -2.70 -1.96 2.15; H3 -3.07 -2.78 2.79; H4 -3.09 -1.02 2.59; C5 -1.15 -1.93 2.20; H6 -0.90 -1.51 3.20; C7 -0.44 -3.31 2.15; H8 -1.00 -4.02 2.78; H9 0.57 -3.21 2.60; C10 -1.17 1.29 3.19; H11 -0.69 2.29 3.23; H12 -1.27 0.93 4.23; H13 -2.19 1.44 2.79; C14 1.69 -0.41 3.20; H15 1.41 -0.68 4.23; H16 2.31 -1.23 2.80; H17 2.33 0.49 3.26; Al(s) -1.49 1.31 -0.06; Al(s) 1.87 -0.70 -0.06; Al(s) 1.14 1.90 -0.02; Al(s) -0.80 -1.34 0.10; Al(s) -3.51 -2.14 0.28; Al(s) -0.22 -4.11 0.28"}, "run_times": ["a search for a fragment's poses with the learned potential PET-MAD (107 atoms): 1,374 s on 16 vCPUs (AMD EPYC).", "relaxations with a learned potential, and not DFT (107 atoms): 34 s on one shared H100.", "rev-vdW-DF2 relaxation of a slab, 6 runs (90 to 107 atoms): 31 to 326 s each on 16 vCPUs (AMD EPYC, Intel Xeon).", "rev-vdW-DF2 single point on a slab, with a search for lower electronic states, 4 runs (90 to 107 atoms): 22 to 587 s each on 16 vCPUs (AMD EPYC, Intel Xeon).", "r²SCAN+rVV10 single point on a slab, with a search for lower electronic states, 2 runs (90 to 107 atoms): 209 to 266 s each on 16 vCPUs (Intel Xeon).", "optB88-vdW single point on a slab, with a search for lower electronic states, 2 runs (90 to 107 atoms): 44 to 123 s each on 16 vCPUs (AMD EPYC, Intel Xeon).", "RPBE single point on a slab, with a search for lower electronic states, 2 runs (90 to 107 atoms): 40 to 205 s each on 16 vCPUs (AMD EPYC, Intel Xeon).", "rev-vdW-DF2 force constants of an adsorbate by finite differences in the DFT code, 3 runs (107 atoms): 637 to 2,180 s each on 16 vCPUs (Intel Xeon)."]}